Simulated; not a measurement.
{"material": "amorphous Ge₂Nd₂O₇ on 4H-SiC", "family": "amorphous insulators on GaN and silicon carbide", "design": {"channel": "4H-SiC", "host": "Ge", "guest": "Nd", "share": 0.5, "nitrogen": 0}, "what": "one periodic stack of amorphous Ge₂Nd₂O₇ and 4H-SiC(0001), with two interfaces", "formula": "Nd18C120Ge18H24O75Si120", "method": "Quenched from the melt with the learned potential PET-MAD, and partly relaxed in r²SCAN (our DFT code) with the channel's inner planes held. The barriers use this stack's line-up, HSE06 edges for the channel, and dielectric-dependent PBE0 edges for the vibrating glass. The channel is two mirrored halves, whose backs are capped with hydrogen and face each other across a gap.", "check_against_measurements": {"summary": "Barriers for holes were compared with 18 photoemission values from three groups, mostly of simple oxides on GaN. A change of insulator within one group's values was 0.63 eV off, against 1.03 eV for predicting no change, but among the metal oxides alone it was hardly better than predicting no change. Barriers for electrons failed the same check (1.6 eV off, no better than no change), and oxynitrides, the interface's own dipole and the other properties are unchecked.", "properties": {"barrier for holes": {"bar": "missed, with an error in a change of 0.63 eV, where 0.5 was allowed and predicting no change gives 1.03", "least_change_taken_as_resolved": "0.65 eV"}}, "failed": {"barrier for electrons": "an error in a change of 1.63 eV, against a bar of 0.50 and 1.60 for predicting no change"}}, "known_limit": "Against 12 measured cases on GaN and SiC, ten of this method's conduction edges were within about 0.8 eV, as often high as low. MgO's was about 3 eV too low, and that of an oxide of Al and Ti 1.5 eV too high. So a change in the barrier for electrons between insulators was no better than predicting none. Where our DFT code holds a lanthanide's 4f shell in the core, it uses pslibrary's PAW files with an added f projector. That projector was set by agreement with VASP, so a repeat in VASP isn't wholly independent.", "caveats": ["The learned potential treated Nd as La. DFT has Nd with its 4f shell in the core, so the edges leave out any 4f levels.", "By our own rule, a cell is partly crystallised if its cations' strongest Bragg peak is over half a perfect crystal's. Glassy ones have 0.15 to 0.4 of it, and some lie between.", "The hybrid's gaps of these glasses can miss those of real films by about 2 eV either way. Silica's is 9.9 eV against a measured 8.9 (Afanas'ev and Stesmans, 2000), and MgO's barriers on GaN are 2.3 eV for holes and 0.1 for electrons, against a measured 1.2 and 2.8 (Supardan and colleagues, 2019)."], "quench_ps": 13.8, "partly_crystallised": false, "strongest_bragg_peak_of_the_cations": 0.272, "barriers_ev": {"electrons": null, "holes": null}, "r2scan_gap_at_one_k_point_ev": 0.01, "largest_force_left_ev_angstrom": 0.091, "structure_from_learned_potential": {"lattice_angstrom": [[9.228, 5.328, 0.0], [-9.228, 5.328, 0.0], [0.0, 0.0, 46.49]], "sites_fractional": [["Si", 0.0038, 0.5085, 0.5913], ["Si", 0.1696, 0.8395, 0.5883], ["Si", 0.9949, 0.9962, 0.5895], ["Si", 0.1671, 0.3365, 0.5876], ["Si", 0.3362, 0.6675, 0.5889], ["Si", 0.3315, 0.1637, 0.591], ["Si", 0.4978, 0.5012, 0.5895], ["Si", 0.6668, 0.8327, 0.5892], ["Si", 0.4993, 0.9981, 0.5889], ["Si", 0.6653, 0.3304, 0.5919], ["Si", 0.8318, 0.6682, 0.5893], ["Si", 0.8385, 0.1702, 0.5899], ["C", 0.1695, 0.6706, 0.5762], ["C", 0.3351, 0.0032, 0.575], ["C", 0.1642, 0.165, 0.5768], ["C", 0.3338, 0.501, 0.5746], ["C", 0.5013, 0.8324, 0.5754], ["C", 0.4987, 0.3327, 0.5773], ["C", 0.6649, 0.6658, 0.5754], ["C", 0.8327, 0.0006, 0.5755], ["C", 0.6687, 0.1672, 0.5763], ["C", 0.8329, 0.5, 0.5775], ["C", 0.9994, 0.8336, 0.5753], ["C", 0.0014, 0.3397, 0.576], ["Si", 0.1669, 0.667, 0.5356], ["Si", 0.3338, 0.001, 0.5351], ["Si", 0.1662, 0.1659, 0.5357], ["Si", 0.3337, 0.5004, 0.5348], ["Si", 0.5004, 0.8331, 0.5353], ["Si", 0.4998, 0.3329, 0.5362], ["Si", 0.6661, 0.6663, 0.5353], ["Si", 0.833, 0.0, 0.5354], ["Si", 0.6671, 0.1671, 0.5359], ["Si", 0.833, 0.4995, 0.5362], ["Si", 0.9997, 0.8334, 0.5352], ["Si", 0.9998, 0.3348, 0.5355], ["C", 0.1667, 0.5, 0.5219], ["C", 0.3333, 0.8333, 0.5219], ["C", 0.1667, 1.0, 0.5219], ["C", 0.3333, 0.3333, 0.5219], ["C", 0.5, 0.6667, 0.5219], ["C", 0.5, 0.1667, 0.5219], ["C", 0.6667, 0.5, 0.5219], ["C", 0.8333, 0.8333, 0.5219], ["C", 0.6667, 1.0, 0.5219], ["C", 0.8333, 0.3333, 0.5219], ["C", 0.0, 0.6667, 0.5219], ["C", 0.0, 0.1667, 0.5219], ["Si", 0.1667, 0.5, 0.4811], ["Si", 0.3333, 0.8333, 0.4811], ["Si", 0.1667, 1.0, 0.4811], ["Si", 0.3333, 0.3333, 0.4811], ["Si", 0.5, 0.6667, 0.4811], ["Si", 0.5, 0.1667, 0.4811], ["Si", 0.6667, 0.5, 0.4811], ["Si", 0.8333, 0.8333, 0.4811], ["Si", 0.6667, 1.0, 0.4811], ["Si", 0.8333, 0.3333, 0.4811], ["Si", 0.0, 0.6667, 0.4811], ["Si", 0.0, 0.1667, 0.4811], ["C", 0.1667, 0.6667, 0.4676], ["C", 0.3333, 0.0, 0.4676], ["C", 0.1667, 0.1667, 0.4676], ["C", 0.3333, 0.5, 0.4676], ["C", 0.5, 0.8333, 0.4676], ["C", 0.5, 0.3333, 0.4676], ["C", 0.6667, 0.6667, 0.4676], ["C", 0.8333, 0.0, 0.4676], ["C", 0.6667, 0.1667, 0.4676], ["C", 0.8333, 0.5, 0.4676], ["C", 0.0, 0.8333, 0.4676], ["C", 0.0, 0.3333, 0.4676], ["Si", 0.1667, 0.6667, 0.427], ["Si", 0.3333, 0.0, 0.427], ["Si", 0.1667, 0.1667, 0.427], ["Si", 0.3333, 0.5, 0.427], ["Si", 0.5, 0.8333, 0.427], ["Si", 0.5, 0.3333, 0.427], ["Si", 0.6667, 0.6667, 0.427], ["Si", 0.8333, 0.0, 0.427], ["Si", 0.6667, 0.1667, 0.427], ["Si", 0.8333, 0.5, 0.427], ["Si", 0.0, 0.8333, 0.427], ["Si", 0.0, 0.3333, 0.427], ["C", 1.0, 0.5, 0.4136], ["C", 0.1667, 0.8333, 0.4136], ["C", 0.0, 0.0, 0.4136], ["C", 0.1667, 0.3333, 0.4136], ["C", 0.3333, 0.6667, 0.4136], ["C", 0.3333, 0.1667, 0.4136], ["C", 0.5, 0.5, 0.4136], ["C", 0.6667, 0.8333, 0.4136], ["C", 0.5, 1.0, 0.4136], ["C", 0.6667, 0.3333, 0.4136], ["C", 0.8333, 0.6667, 0.4136], ["C", 0.8333, 0.1667, 0.4136], ["Si", 1.0, 0.5, 0.3728], ["Si", 0.1667, 0.8333, 0.3728], ["Si", 0.0, 0.0, 0.3728], ["Si", 0.1667, 0.3333, 0.3728], ["Si", 0.3333, 0.6667, 0.3728], ["Si", 0.3333, 0.1667, 0.3728], ["Si", 0.5, 0.5, 0.3728], ["Si", 0.6667, 0.8333, 0.3728], ["Si", 0.5, 1.0, 0.3728], ["Si", 0.6667, 0.3333, 0.3728], ["Si", 0.8333, 0.6667, 0.3728], ["Si", 0.8333, 0.1667, 0.3728], ["C", 0.1667, 0.6667, 0.3593], ["C", 0.3333, 0.0, 0.3593], ["C", 0.1667, 0.1667, 0.3593], ["C", 0.3333, 0.5, 0.3593], ["C", 0.5, 0.8333, 0.3593], ["C", 0.5, 0.3333, 0.3593], ["C", 0.6667, 0.6667, 0.3593], ["C", 0.8333, 0.0, 0.3593], ["C", 0.6667, 0.1667, 0.3593], ["C", 0.8333, 0.5, 0.3593], ["C", 0.0, 0.8333, 0.3593], ["C", 0.0, 0.3333, 0.3593], ["H", 0.1667, 0.6667, 0.3362], ["H", 0.3333, 0.0, 0.3362], ["H", 0.1667, 0.1667, 0.3362], ["H", 0.3333, 0.5, 0.3362], ["H", 0.5, 0.8333, 0.3362], ["H", 0.5, 0.3333, 0.3362], ["H", 0.6667, 0.6667, 0.3362], ["H", 0.8333, 0.0, 0.3362], ["H", 0.6667, 0.1667, 0.3362], ["H", 0.8333, 0.5, 0.3362], ["H", 0.0, 0.8333, 0.3362], ["H", 0.0, 0.3333, 0.3362], ["Si", 0.0001, 0.5021, 0.0005], ["Si", 0.1646, 0.8334, 0.0003], ["Si", 0.9979, 0.9992, 0.0007], ["Si", 0.1639, 0.3341, 0.9997], ["Si", 0.3352, 0.6698, 0.9991], ["Si", 0.3315, 0.1653, 0.0006], ["Si", 0.4939, 0.498, 0.999], ["Si", 0.6687, 0.8334, 0.0002], ["Si", 0.5013, 0.9976, 0.9999], ["Si", 0.6692, 0.3361, 0.9988], ["Si", 0.8316, 0.6617, 0.001], ["Si", 0.8346, 0.1688, 0.9984], ["C", 0.1678, 0.6687, 0.013], ["C", 0.3336, 0.9992, 0.0134], ["C", 0.166, 0.1664, 0.0137], ["C", 0.3311, 0.5017, 0.0133], ["C", 0.5009, 0.8333, 0.0138], ["C", 0.4998, 0.3325, 0.0123], ["C", 0.6647, 0.6636, 0.0135], ["C", 0.8343, 0.0029, 0.0133], ["C", 0.6665, 0.1676, 0.0122], ["C", 0.8325, 0.4977, 0.0145], ["C", 0.9978, 0.8319, 0.0138], ["C", 0.9979, 0.3342, 0.0134], ["Si", 0.1671, 0.667, 0.054], ["Si", 0.3334, 0.9998, 0.0541], ["Si", 0.1666, 0.1667, 0.0542], ["Si", 0.3331, 0.5007, 0.0538], ["Si", 0.4999, 0.8331, 0.0541], ["Si", 0.5002, 0.3333, 0.0537], ["Si", 0.666, 0.6659, 0.0539], ["Si", 0.8337, 0.001, 0.054], ["Si", 0.6669, 0.1671, 0.0536], ["Si", 0.8328, 0.4991, 0.0545], ["Si", 0.9995, 0.833, 0.0543], ["Si", 0.9993, 0.3332, 0.0539], ["C", 0.1667, 0.5, 0.0676], ["C", 0.3333, 0.8333, 0.0676], ["C", 0.1667, 1.0, 0.0676], ["C", 0.3333, 0.3333, 0.0676], ["C", 0.5, 0.6667, 0.0676], ["C", 0.5, 0.1667, 0.0676], ["C", 0.6667, 0.5, 0.0676], ["C", 0.8333, 0.8333, 0.0676], ["C", 0.6667, 1.0, 0.0676], ["C", 0.8333, 0.3333, 0.0676], ["C", 0.0, 0.6667, 0.0676], ["C", 0.0, 0.1667, 0.0676], ["Si", 0.1667, 0.5, 0.1083], ["Si", 0.3333, 0.8333, 0.1083], ["Si", 0.1667, 1.0, 0.1083], ["Si", 0.3333, 0.3333, 0.1083], ["Si", 0.5, 0.6667, 0.1083], ["Si", 0.5, 0.1667, 0.1083], ["Si", 0.6667, 0.5, 0.1083], ["Si", 0.8333, 0.8333, 0.1083], ["Si", 0.6667, 1.0, 0.1083], ["Si", 0.8333, 0.3333, 0.1083], ["Si", 0.0, 0.6667, 0.1083], ["Si", 0.0, 0.1667, 0.1083], ["C", 0.1667, 0.6667, 0.1219], ["C", 0.3333, 0.0, 0.1219], ["C", 0.1667, 0.1667, 0.1219], ["C", 0.3333, 0.5, 0.1219], ["C", 0.5, 0.8333, 0.1219], ["C", 0.5, 0.3333, 0.1219], ["C", 0.6667, 0.6667, 0.1219], ["C", 0.8333, 0.0, 0.1219], ["C", 0.6667, 0.1667, 0.1219], ["C", 0.8333, 0.5, 0.1219], ["C", 0.0, 0.8333, 0.1219], ["C", 0.0, 0.3333, 0.1219], ["Si", 0.1667, 0.6667, 0.1625], ["Si", 0.3333, 0.0, 0.1625], ["Si", 0.1667, 0.1667, 0.1625], ["Si", 0.3333, 0.5, 0.1625], ["Si", 0.5, 0.8333, 0.1625], ["Si", 0.5, 0.3333, 0.1625], ["Si", 0.6667, 0.6667, 0.1625], ["Si", 0.8333, 0.0, 0.1625], ["Si", 0.6667, 0.1667, 0.1625], ["Si", 0.8333, 0.5, 0.1625], ["Si", 0.0, 0.8333, 0.1625], ["Si", 0.0, 0.3333, 0.1625], ["C", 1.0, 0.5, 0.1759], ["C", 0.1667, 0.8333, 0.1759], ["C", 0.0, 0.0, 0.1759], ["C", 0.1667, 0.3333, 0.1759], ["C", 0.3333, 0.6667, 0.1759], ["C", 0.3333, 0.1667, 0.1759], ["C", 0.5, 0.5, 0.1759], ["C", 0.6667, 0.8333, 0.1759], ["C", 0.5, 1.0, 0.1759], ["C", 0.6667, 0.3333, 0.1759], ["C", 0.8333, 0.6667, 0.1759], ["C", 0.8333, 0.1667, 0.1759], ["Si", 1.0, 0.5, 0.2166], ["Si", 0.1667, 0.8333, 0.2166], ["Si", 0.0, 0.0, 0.2166], ["Si", 0.1667, 0.3333, 0.2166], ["Si", 0.3333, 0.6667, 0.2166], ["Si", 0.3333, 0.1667, 0.2166], ["Si", 0.5, 0.5, 0.2166], ["Si", 0.6667, 0.8333, 0.2166], ["Si", 0.5, 1.0, 0.2166], ["Si", 0.6667, 0.3333, 0.2166], ["Si", 0.8333, 0.6667, 0.2166], ["Si", 0.8333, 0.1667, 0.2166], ["C", 0.1667, 0.6667, 0.2302], ["C", 0.3333, 0.0, 0.2302], ["C", 0.1667, 0.1667, 0.2302], ["C", 0.3333, 0.5, 0.2302], ["C", 0.5, 0.8333, 0.2302], ["C", 0.5, 0.3333, 0.2302], ["C", 0.6667, 0.6667, 0.2302], ["C", 0.8333, 0.0, 0.2302], ["C", 0.6667, 0.1667, 0.2302], ["C", 0.8333, 0.5, 0.2302], ["C", 0.0, 0.8333, 0.2302], ["C", 0.0, 0.3333, 0.2302], ["H", 0.1667, 0.6667, 0.2532], ["H", 0.3333, 0.0, 0.2532], ["H", 0.1667, 0.1667, 0.2532], ["H", 0.3333, 0.5, 0.2532], ["H", 0.5, 0.8333, 0.2532], ["H", 0.5, 0.3333, 0.2532], ["H", 0.6667, 0.6667, 0.2532], ["H", 0.8333, 0.0, 0.2532], ["H", 0.6667, 0.1667, 0.2532], ["H", 0.8333, 0.5, 0.2532], ["H", 0.0, 0.8333, 0.2532], ["H", 0.0, 0.3333, 0.2532], ["O", 0.193, 0.7899, 0.673], ["Nd", 0.0383, 0.0348, 0.8718], ["O", 0.8585, 0.1769, 0.6244], ["Nd", 0.5224, 0.3527, 0.6646], ["O", 0.1159, 0.3403, 0.8019], ["Ge", 0.8221, 0.828, 0.6438], ["O", 0.3144, 0.5325, 0.8896], ["O", 0.5383, 0.7901, 0.9181], ["O", 0.9974, 0.5153, 0.9655], ["O", 0.4734, 0.1391, 0.8674], ["O", 0.628, 0.757, 0.7795], ["O", 0.8679, 0.7177, 0.7522], ["Nd", 0.0137, 0.8052, 0.7058], ["O", 0.4136, 0.2675, 0.81], ["O", 0.3201, 0.1487, 0.6262], ["O", 0.7176, 0.4462, 0.8608], ["Nd", 0.4595, 0.3766, 0.8594], ["Nd", 0.0605, 0.1898, 0.6641], ["O", 0.3978, 0.999, 0.8085], ["O", 0.244, 0.5378, 0.7557], ["O", 0.3402, 0.6842, 0.9637], ["O", 0.181, 0.0493, 0.9147], ["O", 0.004, 0.9936, 0.9651], ["O", 0.2011, 0.9539, 0.8469], ["O", 0.4229, 0.0747, 0.67], ["Nd", 0.5894, 0.9757, 0.7899], ["O", 0.638, 0.4666, 0.7805], ["O", 0.9238, 0.1915, 0.8463], ["Ge", 0.3878, 0.976, 0.8464], ["O", 0.8712, 0.382, 0.9178], ["O", 0.4801, 0.502, 0.6247], ["O", 0.605, 0.9641, 0.7013], ["O", 0.2114, 0.0004, 0.7367], ["O", 0.8413, 0.9506, 0.7329], ["Ge", 0.0981, 0.746, 0.8403], ["O", 0.6574, 0.3185, 0.6266], ["O", 0.28, 0.7728, 0.8508], ["O", 0.479, 0.489, 0.9644], ["Nd", 0.6651, 0.1022, 0.6557], ["O", 0.5412, 0.1621, 0.7639], ["Ge", 0.7176, 0.8897, 0.7027], ["Nd", 0.6482, 0.6599, 0.9347], ["O", 0.8273, 0.6825, 0.6239], ["O", 0.9232, 0.2665, 0.6967], ["O", 0.9606, 0.7531, 0.8635], ["O", 0.0133, 0.5315, 0.6264], ["Nd", 0.487, 0.1519, 0.9219], ["O", 0.9905, 0.1963, 0.9087], ["Nd", 0.4942, 0.7468, 0.8698], ["Nd", 0.4608, 0.0536, 0.7201], ["Nd", 0.8865, 0.544, 0.7851], ["O", 0.5025, 0.991, 0.9644], ["O", 0.8375, 0.6032, 0.9155], ["Nd", 0.2055, 0.0263, 0.7924], ["O", 0.0678, 0.7703, 0.8032], ["O", 0.7113, 0.2844, 0.8103], ["O", 0.3179, 0.1497, 0.9646], ["Ge", 0.234, 0.6947, 0.7492], ["O", 0.2446, 0.2508, 0.7622], ["O", 0.8328, 0.171, 0.9634], ["O", 0.162, 0.8455, 0.9646], ["O", 0.956, 0.5532, 0.6857], ["Ge", 0.8023, 0.6097, 0.8782], ["O", 0.6845, 0.3495, 0.9626], ["O", 0.6877, 0.1138, 0.9075], ["O", 0.3581, 0.8989, 0.9153], ["O", 0.8291, 0.6412, 0.9659], ["O", 0.6795, 0.2913, 0.6929], ["Ge", 0.5671, 0.284, 0.7918], ["O", 0.4017, 0.547, 0.8315], ["Ge", 0.8587, 0.3843, 0.7044], ["O", 0.4066, 0.8461, 0.7545], ["O", 0.8191, 0.7458, 0.6765], ["Ge", 0.2576, 0.9795, 0.6511], ["Ge", 0.1544, 0.9939, 0.9497], ["O", 0.1543, 0.3311, 0.9657], ["Nd", 0.1576, 0.4468, 0.8514], ["O", 0.6248, 0.7126, 0.7188], ["Ge", 0.8531, 0.2078, 0.9264], ["Ge", 0.9728, 0.1671, 0.8114], ["Nd", 0.4087, 0.4897, 0.7846], ["Ge", 0.1014, 0.6101, 0.6594], ["O", 0.8497, 0.122, 0.7831], ["O", 0.4755, 0.3573, 0.9084], ["O", 0.0118, 0.5511, 0.8368], ["Nd", 0.03, 0.2868, 0.7472], ["O", 0.2135, 0.2565, 0.8663], ["O", 0.1751, 0.3492, 0.6226], ["O", 0.1708, 0.851, 0.623], ["O", 0.1341, 0.0036, 0.6727], ["O", 0.9768, 0.9816, 0.6249], ["O", 0.0185, 0.0338, 0.8177], ["Ge", 0.3154, 0.4985, 0.6435], ["Nd", 0.2571, 0.3467, 0.9234], ["O", 0.3386, 0.655, 0.6241], ["O", 0.6748, 0.8298, 0.6245], ["Ge", 0.8503, 0.4944, 0.9446], ["O", 0.6748, 0.6701, 0.8796], ["O", 0.1112, 0.1871, 0.7123], ["Nd", 0.7351, 0.2327, 0.8602], ["O", 0.3286, 0.3873, 0.6698], ["O", 0.8122, 0.9713, 0.67], ["O", 0.4247, 0.2637, 0.713], ["O", 0.1894, 0.5156, 0.6686], ["Ge", 0.7382, 0.7721, 0.7508], ["O", 0.566, 0.9712, 0.8439], ["Ge", 0.2556, 0.183, 0.7281], ["O", 0.8958, 0.4228, 0.7415], ["O", 0.6739, 0.8338, 0.9661], ["O", 0.49, 0.9831, 0.6229], ["Ge", 0.4333, 0.8345, 0.94]]}, "structure_after_r2scan": {"lattice_angstrom": [[9.228, 5.328, 0.0], [-9.228, 5.328, 0.0], [0.0, 0.0, 46.49]], "sites_fractional": [["Si", 0.004, 0.5084, 0.5922], ["Si", 0.1703, 0.8389, 0.5888], ["Si", 0.9974, 0.9992, 0.5896], ["Si", 0.1674, 0.336, 0.5885], ["Si", 0.3368, 0.6666, 0.5897], ["Si", 0.332, 0.1633, 0.5918], ["Si", 0.4985, 0.5003, 0.5905], ["Si", 0.6668, 0.8343, 0.5895], ["Si", 0.501, 0.9988, 0.5894], ["Si", 0.6659, 0.3304, 0.5929], ["Si", 0.8341, 0.6718, 0.5909], ["Si", 0.8389, 0.1714, 0.5908], ["C", 0.1691, 0.6692, 0.5767], ["C", 0.335, 0.0023, 0.5753], ["C", 0.1653, 0.1657, 0.5769], ["C", 0.3337, 0.4996, 0.575], ["C", 0.5003, 0.8309, 0.5755], ["C", 0.4985, 0.3315, 0.5777], ["C", 0.665, 0.6653, 0.5761], ["C", 0.8325, 0.0007, 0.5757], ["C", 0.6684, 0.1669, 0.5764], ["C", 0.8324, 0.5007, 0.5784], ["C", 1.0, 0.834, 0.5756], ["C", 0.0013, 0.3391, 0.5765], ["Si", 0.1673, 0.6671, 0.5359], ["Si", 0.3343, 0.0013, 0.5354], ["Si", 0.1669, 0.1664, 0.5359], ["Si", 0.3341, 0.5005, 0.5352], ["Si", 0.5004, 0.8333, 0.5354], ["Si", 0.5001, 0.333, 0.5365], ["Si", 0.6666, 0.6665, 0.5357], ["Si", 0.8334, 0.0006, 0.5355], ["Si", 0.6677, 0.1675, 0.536], ["Si", 0.8334, 0.5003, 0.5367], ["Si", 0.0001, 0.8337, 0.5355], ["Si", 0.0003, 0.3352, 0.5359], ["C", 0.1667, 0.5, 0.5219], ["C", 0.3333, 0.8333, 0.5219], ["C", 0.1667, 1.0, 0.5219], ["C", 0.3333, 0.3333, 0.5219], ["C", 0.5, 0.6667, 0.5219], ["C", 0.5, 0.1667, 0.5219], ["C", 0.6667, 0.5, 0.5219], ["C", 0.8333, 0.8333, 0.5219], ["C", 0.6667, 1.0, 0.5219], ["C", 0.8333, 0.3333, 0.5219], ["C", 0.0, 0.6667, 0.5219], ["C", 0.0, 0.1667, 0.5219], ["Si", 0.1667, 0.5, 0.4811], ["Si", 0.3333, 0.8333, 0.4811], ["Si", 0.1667, 1.0, 0.4811], ["Si", 0.3333, 0.3333, 0.4811], ["Si", 0.5, 0.6667, 0.4811], ["Si", 0.5, 0.1667, 0.4811], ["Si", 0.6667, 0.5, 0.4811], ["Si", 0.8333, 0.8333, 0.4811], ["Si", 0.6667, 1.0, 0.4811], ["Si", 0.8333, 0.3333, 0.4811], ["Si", 0.0, 0.6667, 0.4811], ["Si", 0.0, 0.1667, 0.4811], ["C", 0.1667, 0.6667, 0.4676], ["C", 0.3333, 0.0, 0.4676], ["C", 0.1667, 0.1667, 0.4676], ["C", 0.3333, 0.5, 0.4676], ["C", 0.5, 0.8333, 0.4676], ["C", 0.5, 0.3333, 0.4676], ["C", 0.6667, 0.6667, 0.4676], ["C", 0.8333, 0.0, 0.4676], ["C", 0.6667, 0.1667, 0.4676], ["C", 0.8333, 0.5, 0.4676], ["C", 0.0, 0.8333, 0.4676], ["C", 0.0, 0.3333, 0.4676], ["Si", 0.1667, 0.6667, 0.427], ["Si", 0.3333, 0.0, 0.427], ["Si", 0.1667, 0.1667, 0.427], ["Si", 0.3333, 0.5, 0.427], ["Si", 0.5, 0.8333, 0.427], ["Si", 0.5, 0.3333, 0.427], ["Si", 0.6667, 0.6667, 0.427], ["Si", 0.8333, 0.0, 0.427], ["Si", 0.6667, 0.1667, 0.427], ["Si", 0.8333, 0.5, 0.427], ["Si", 0.0, 0.8333, 0.427], ["Si", 0.0, 0.3333, 0.427], ["C", 1.0, 0.5, 0.4136], ["C", 0.1667, 0.8333, 0.4136], ["C", 0.0, 0.0, 0.4136], ["C", 0.1667, 0.3333, 0.4136], ["C", 0.3333, 0.6667, 0.4136], ["C", 0.3333, 0.1667, 0.4136], ["C", 0.5, 0.5, 0.4136], ["C", 0.6667, 0.8333, 0.4136], ["C", 0.5, 1.0, 0.4136], ["C", 0.6667, 0.3333, 0.4136], ["C", 0.8333, 0.6667, 0.4136], ["C", 0.8333, 0.1667, 0.4136], ["Si", 1.0, 0.5, 0.3728], ["Si", 0.1667, 0.8333, 0.3728], ["Si", 0.0, 0.0, 0.3728], ["Si", 0.1667, 0.3333, 0.3728], ["Si", 0.3333, 0.6667, 0.3728], ["Si", 0.3333, 0.1667, 0.3728], ["Si", 0.5, 0.5, 0.3728], ["Si", 0.6667, 0.8333, 0.3728], ["Si", 0.5, 1.0, 0.3728], ["Si", 0.6667, 0.3333, 0.3728], ["Si", 0.8333, 0.6667, 0.3728], ["Si", 0.8333, 0.1667, 0.3728], ["C", 0.1667, 0.6667, 0.3593], ["C", 0.3333, 0.0, 0.3593], ["C", 0.1667, 0.1667, 0.3593], ["C", 0.3333, 0.5, 0.3593], ["C", 0.5, 0.8333, 0.3593], ["C", 0.5, 0.3333, 0.3593], ["C", 0.6667, 0.6667, 0.3593], ["C", 0.8333, 0.0, 0.3593], ["C", 0.6667, 0.1667, 0.3593], ["C", 0.8333, 0.5, 0.3593], ["C", 0.0, 0.8333, 0.3593], ["C", 0.0, 0.3333, 0.3593], ["H", 0.1667, 0.6667, 0.3362], ["H", 0.3333, 0.0, 0.3362], ["H", 0.1667, 0.1667, 0.3362], ["H", 0.3333, 0.5, 0.3362], ["H", 0.5, 0.8333, 0.3362], ["H", 0.5, 0.3333, 0.3362], ["H", 0.6667, 0.6667, 0.3362], ["H", 0.8333, 0.0, 0.3362], ["H", 0.6667, 0.1667, 0.3362], ["H", 0.8333, 0.5, 0.3362], ["H", 0.0, 0.8333, 0.3362], ["H", 0.0, 0.3333, 0.3362], ["Si", 0.0009, 0.5025, 0.0002], ["Si", 0.1647, 0.8324, 0.0], ["Si", 0.999, 0.9989, 0.0002], ["Si", 0.1656, 0.334, 0.9986], ["Si", 0.3357, 0.6698, 0.9988], ["Si", 0.3324, 0.1643, 0.9998], ["Si", 0.4947, 0.4976, 0.9986], ["Si", 0.6693, 0.8318, 0.9993], ["Si", 0.5023, 0.9969, 0.9992], ["Si", 0.6694, 0.335, 0.9984], ["Si", 0.8307, 0.6614, 0.0003], ["Si", 0.8353, 0.168, 0.9978], ["C", 0.1678, 0.6677, 0.0131], ["C", 0.334, 0.998, 0.0132], ["C", 0.1665, 0.1656, 0.0134], ["C", 0.3307, 0.5006, 0.0131], ["C", 0.5015, 0.8324, 0.0136], ["C", 0.4996, 0.331, 0.0121], ["C", 0.6641, 0.662, 0.0136], ["C", 0.8339, 0.0012, 0.0128], ["C", 0.6666, 0.1663, 0.012], ["C", 0.8319, 0.4969, 0.0143], ["C", 0.9971, 0.8303, 0.0137], ["C", 0.9981, 0.3333, 0.013], ["Si", 0.1675, 0.6672, 0.0538], ["Si", 0.3339, 0.9999, 0.0538], ["Si", 0.167, 0.1671, 0.0538], ["Si", 0.3333, 0.5008, 0.0535], ["Si", 0.5006, 0.8333, 0.0538], ["Si", 0.5004, 0.3333, 0.0534], ["Si", 0.6662, 0.6661, 0.0538], ["Si", 0.8339, 0.0009, 0.0536], ["Si", 0.6672, 0.1672, 0.0532], ["Si", 0.833, 0.4993, 0.0542], ["Si", 0.9995, 0.8329, 0.054], ["Si", 0.9999, 0.3334, 0.0535], ["C", 0.1667, 0.5, 0.0676], ["C", 0.3333, 0.8333, 0.0676], ["C", 0.1667, 1.0, 0.0676], ["C", 0.3333, 0.3333, 0.0676], ["C", 0.5, 0.6667, 0.0676], ["C", 0.5, 0.1667, 0.0676], ["C", 0.6667, 0.5, 0.0676], ["C", 0.8333, 0.8333, 0.0676], ["C", 0.6667, 1.0, 0.0676], ["C", 0.8333, 0.3333, 0.0676], ["C", 0.0, 0.6667, 0.0676], ["C", 0.0, 0.1667, 0.0676], ["Si", 0.1667, 0.5, 0.1083], ["Si", 0.3333, 0.8333, 0.1083], ["Si", 0.1667, 1.0, 0.1083], ["Si", 0.3333, 0.3333, 0.1083], ["Si", 0.5, 0.6667, 0.1083], ["Si", 0.5, 0.1667, 0.1083], ["Si", 0.6667, 0.5, 0.1083], ["Si", 0.8333, 0.8333, 0.1083], ["Si", 0.6667, 1.0, 0.1083], ["Si", 0.8333, 0.3333, 0.1083], ["Si", 0.0, 0.6667, 0.1083], ["Si", 0.0, 0.1667, 0.1083], ["C", 0.1667, 0.6667, 0.1219], ["C", 0.3333, 0.0, 0.1219], ["C", 0.1667, 0.1667, 0.1219], ["C", 0.3333, 0.5, 0.1219], ["C", 0.5, 0.8333, 0.1219], ["C", 0.5, 0.3333, 0.1219], ["C", 0.6667, 0.6667, 0.1219], ["C", 0.8333, 0.0, 0.1219], ["C", 0.6667, 0.1667, 0.1219], ["C", 0.8333, 0.5, 0.1219], ["C", 0.0, 0.8333, 0.1219], ["C", 0.0, 0.3333, 0.1219], ["Si", 0.1667, 0.6667, 0.1625], ["Si", 0.3333, 0.0, 0.1625], ["Si", 0.1667, 0.1667, 0.1625], ["Si", 0.3333, 0.5, 0.1625], ["Si", 0.5, 0.8333, 0.1625], ["Si", 0.5, 0.3333, 0.1625], ["Si", 0.6667, 0.6667, 0.1625], ["Si", 0.8333, 0.0, 0.1625], ["Si", 0.6667, 0.1667, 0.1625], ["Si", 0.8333, 0.5, 0.1625], ["Si", 0.0, 0.8333, 0.1625], ["Si", 0.0, 0.3333, 0.1625], ["C", 1.0, 0.5, 0.1759], ["C", 0.1667, 0.8333, 0.1759], ["C", 0.0, 0.0, 0.1759], ["C", 0.1667, 0.3333, 0.1759], ["C", 0.3333, 0.6667, 0.1759], ["C", 0.3333, 0.1667, 0.1759], ["C", 0.5, 0.5, 0.1759], ["C", 0.6667, 0.8333, 0.1759], ["C", 0.5, 1.0, 0.1759], ["C", 0.6667, 0.3333, 0.1759], ["C", 0.8333, 0.6667, 0.1759], ["C", 0.8333, 0.1667, 0.1759], ["Si", 1.0, 0.5, 0.2166], ["Si", 0.1667, 0.8333, 0.2166], ["Si", 0.0, 0.0, 0.2166], ["Si", 0.1667, 0.3333, 0.2166], ["Si", 0.3333, 0.6667, 0.2166], ["Si", 0.3333, 0.1667, 0.2166], ["Si", 0.5, 0.5, 0.2166], ["Si", 0.6667, 0.8333, 0.2166], ["Si", 0.5, 1.0, 0.2166], ["Si", 0.6667, 0.3333, 0.2166], ["Si", 0.8333, 0.6667, 0.2166], ["Si", 0.8333, 0.1667, 0.2166], ["C", 0.1667, 0.6667, 0.2302], ["C", 0.3333, 0.0, 0.2302], ["C", 0.1667, 0.1667, 0.2302], ["C", 0.3333, 0.5, 0.2302], ["C", 0.5, 0.8333, 0.2302], ["C", 0.5, 0.3333, 0.2302], ["C", 0.6667, 0.6667, 0.2302], ["C", 0.8333, 0.0, 0.2302], ["C", 0.6667, 0.1667, 0.2302], ["C", 0.8333, 0.5, 0.2302], ["C", 0.0, 0.8333, 0.2302], ["C", 0.0, 0.3333, 0.2302], ["H", 0.1667, 0.6667, 0.2532], ["H", 0.3333, 0.0, 0.2532], ["H", 0.1667, 0.1667, 0.2532], ["H", 0.3333, 0.5, 0.2532], ["H", 0.5, 0.8333, 0.2532], ["H", 0.5, 0.3333, 0.2532], ["H", 0.6667, 0.6667, 0.2532], ["H", 0.8333, 0.0, 0.2532], ["H", 0.6667, 0.1667, 0.2532], ["H", 0.8333, 0.5, 0.2532], ["H", 0.0, 0.8333, 0.2532], ["H", 0.0, 0.3333, 0.2532], ["O", 0.1776, 0.7821, 0.6742], ["Nd", 0.0458, 0.0236, 0.8694], ["O", 0.8548, 0.1774, 0.6251], ["Nd", 0.5014, 0.3194, 0.6641], ["O", 0.12, 0.3299, 0.801], ["Ge", 0.8245, 0.8426, 0.6439], ["O", 0.2995, 0.5207, 0.8897], ["O", 0.5328, 0.7805, 0.9169], ["O", 0.997, 0.5187, 0.9656], ["O", 0.4732, 0.1262, 0.8674], ["O", 0.6298, 0.7456, 0.7808], ["O", 0.8586, 0.693, 0.7514], ["Nd", 0.006, 0.8008, 0.7072], ["O", 0.4099, 0.2491, 0.8106], ["O", 0.3199, 0.1456, 0.6271], ["O", 0.7128, 0.4269, 0.8617], ["Nd", 0.4581, 0.3604, 0.859], ["Nd", 0.0611, 0.1915, 0.6655], ["O", 0.3995, 0.9861, 0.8084], ["O", 0.2564, 0.5257, 0.7557], ["O", 0.3389, 0.6853, 0.9637], ["O", 0.1775, 0.0456, 0.9139], ["O", 0.0072, 0.993, 0.9648], ["O", 0.1993, 0.9392, 0.8463], ["O", 0.4161, 0.0591, 0.6706], ["Nd", 0.5933, 0.9678, 0.7897], ["O", 0.6319, 0.4497, 0.7818], ["O", 0.9233, 0.1803, 0.845], ["Ge", 0.3875, 0.9616, 0.8462], ["O", 0.8791, 0.3837, 0.9183], ["O", 0.479, 0.4943, 0.6256], ["O", 0.6035, 0.9411, 0.6991], ["O", 0.2082, 0.9804, 0.7364], ["O", 0.8462, 0.9208, 0.7301], ["Ge", 0.0952, 0.7293, 0.8395], ["O", 0.6539, 0.3124, 0.6274], ["O", 0.2785, 0.7585, 0.8507], ["O", 0.4799, 0.4872, 0.9642], ["Nd", 0.6651, 0.091, 0.6566], ["O", 0.5415, 0.1461, 0.7637], ["Ge", 0.7172, 0.8621, 0.7001], ["Nd", 0.6399, 0.6477, 0.9336], ["O", 0.8336, 0.695, 0.6255], ["O", 0.9349, 0.2688, 0.698], ["O", 0.956, 0.7379, 0.8629], ["O", 0.01, 0.5288, 0.6273], ["Nd", 0.4858, 0.1469, 0.9213], ["O", 0.9856, 0.1875, 0.9078], ["Nd", 0.4837, 0.7243, 0.869], ["Nd", 0.4663, 0.0398, 0.7199], ["Nd", 0.8792, 0.5303, 0.7848], ["O", 0.5051, 0.9897, 0.9638], ["O", 0.8253, 0.5945, 0.9152], ["Nd", 0.2071, 0.0097, 0.7922], ["O", 0.0639, 0.755, 0.8025], ["O", 0.7064, 0.2648, 0.8104], ["O", 0.32, 0.1447, 0.9639], ["Ge", 0.2584, 0.6839, 0.7429], ["O", 0.247, 0.2321, 0.763], ["O", 0.8335, 0.1683, 0.963], ["O", 0.16, 0.8422, 0.9645], ["O", 0.9461, 0.5457, 0.6873], ["Ge", 0.7957, 0.5953, 0.8775], ["O", 0.6835, 0.3453, 0.9623], ["O", 0.6856, 0.1177, 0.9077], ["O", 0.3531, 0.8972, 0.9161], ["O", 0.8212, 0.6369, 0.9654], ["O", 0.6769, 0.2703, 0.6934], ["Ge", 0.5628, 0.2653, 0.7919], ["O", 0.3998, 0.528, 0.8326], ["Ge", 0.8559, 0.3735, 0.7058], ["O", 0.4197, 0.8413, 0.7539], ["O", 0.7919, 0.7528, 0.6784], ["Ge", 0.2472, 0.9671, 0.6527], ["Ge", 0.1552, 0.9902, 0.9489], ["O", 0.1575, 0.3291, 0.9647], ["Nd", 0.1552, 0.4298, 0.8498], ["O", 0.6064, 0.6942, 0.721], ["Ge", 0.8537, 0.2069, 0.9258], ["Ge", 0.9755, 0.1562, 0.8102], ["Nd", 0.4089, 0.4716, 0.7856], ["Ge", 0.0928, 0.6013, 0.6611], ["O", 0.8546, 0.1115, 0.7814], ["O", 0.4669, 0.3482, 0.9082], ["O", 0.0103, 0.5345, 0.8362], ["Nd", 0.0422, 0.2864, 0.7476], ["O", 0.2142, 0.2476, 0.8669], ["O", 0.1738, 0.3454, 0.6236], ["O", 0.1714, 0.8465, 0.6234], ["O", 0.1242, 0.9963, 0.6733], ["O", 0.9821, 0.9905, 0.625], ["O", 0.0271, 0.0274, 0.8173], ["Ge", 0.316, 0.4944, 0.6445], ["Nd", 0.2456, 0.3315, 0.9206], ["O", 0.3408, 0.6514, 0.6247], ["O", 0.6729, 0.8335, 0.6247], ["Ge", 0.8487, 0.492, 0.9442], ["O", 0.664, 0.6514, 0.8786], ["O", 0.1136, 0.1798, 0.7132], ["Nd", 0.7305, 0.2145, 0.8592], ["O", 0.3268, 0.3814, 0.6708], ["O", 0.8222, 0.9851, 0.669], ["O", 0.4216, 0.242, 0.7129], ["O", 0.1896, 0.5146, 0.6695], ["Ge", 0.7301, 0.7523, 0.7506], ["O", 0.5656, 0.9547, 0.844], ["Ge", 0.2536, 0.1654, 0.7285], ["O", 0.8972, 0.4104, 0.743], ["O", 0.6729, 0.824, 0.9653], ["O", 0.4942, 0.9812, 0.6232], ["Ge", 0.4331, 0.8314, 0.9391]]}, "definitions": "The barrier for holes is the channel's valence edge less the insulator's, and that for electrons is the insulator's conduction edge less the channel's. By our own rule, the glass's valence edge passes over one filled level for every 20 anions, which in oxides usually puts it 0.2 to 0.7 eV under the highest, and with nitrogen can put it further. Its conduction edge passes over up to as many empty levels that are spread over fewer than ten atoms.", "notes_on_the_results": {"why_null": "Most of this design's stacks have no gap, so charge can cross their interfaces and pin the line-up. The mean barriers are left null, as are those of each stack with no gap."}, "run_times": ["r²SCAN and HSE06 on the channel's crystal in our DFT code (8 atoms): 8 s on 16 vCPUs (Intel Xeon).", "melt, quench and vibrations of the glass with PET-MAD, 6 runs (99 atoms): 1,148 to 1,833 s each on 4 vCPUs (AMD EPYC, Intel Xeon).", "r²SCAN relaxation of the glass in our DFT code, 6 runs (99 atoms): 255 to 538 s each on 16 vCPUs (AMD EPYC).", "levels of the glass in our DFT code, once with HSE06 and twice with dielectric-dependent PBE0, 6 runs (99 atoms): 263 to 742 s each on 16 vCPUs (AMD EPYC, Intel Xeon).", "melt and quench of the insulator on the channel with PET-MAD, 10 runs (279 atoms): 1,009 to 1,935 s each on 16 vCPUs (AMD EPYC).", "r²SCAN relaxation of the stack in our DFT code, 10 runs (375 atoms): 256 to 653 s each on 16 vCPUs (AMD EPYC, Intel Xeon)."]}